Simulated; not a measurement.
{"formula": "WO2", "space_group": "P2_1/c", "property": "relaxed structure and ground state", "method": {"name": "LAK", "program": "VASP 6.6.1", "in_general": "The crystal is relaxed with density functional theory in VASP, a plane-wave PAW code, using LAK, a meta-GGA functional, with spin. DFT starts from a learned potential's guess (PET-MAD or PET-OMat) where that lies near the starting structure, and from the starting structure too where the guess goes far. A few collinear magnetic orders are tried wherever a moment survives, and the relaxation keeps the starting symmetry unless such an order lowers it. All this is at 0 K, for perfectly ordered crystals, without zero-point energy, spin–orbit coupling, a Hubbard U or long-range dispersion forces. VASP gives the energies, forces and stresses, and our own optimiser moves the atoms and the cell, with the stress corrected for the finite cutoff.", "caveats": ["The ground state's runs didn't search the filling of the open d or f shell, so a state of lower energy, perhaps with a gap, may have been missed."]}, "values": {"volume_Å3_per_atom": 11.37, "density_g_per_cm3": 10.51, "formation_energy_eV_per_atom": -2.124, "band_gap_eV": 0.0, "magnetic_order": "antiferromagnetic", "net_spin_moment_μB_per_formula_unit": 0.0, "largest_atomic_spin_moment_μB": 0.23}, "structure": {"cell": {"a": 5.601, "b": 4.944, "c": 5.719, "beta": 120.49}, "sites": [["W", "4e", 0.228, 0.0084, 0.2125], ["O", "4e", 0.1138, 0.72, 0.3782], ["O", "4e", 0.3901, 0.1983, 0.592]], "relaxed_in": "LAK", "starting_structure": "a guess that was made from an entry of the Crystallography Open Database, and that a learned potential may have relaxed", "before_relaxation": {"space_group": "P2_1/c", "cell": {"a": 5.564, "b": 4.899, "c": 5.664, "beta": 120.44}, "sites": [["W", "4e", 0.2309, 0.0088, 0.2162], ["O", "4e", 0.1138, 0.7212, 0.3793], ["O", "4e", 0.3901, 0.1981, 0.5916]]}}, "notes_on_the_results": {"notes": ["Relaxed WO₂: space group P2_1/c, 12 atoms in the primitive cell, 11.37 Å³ per atom, 10.51 g/cm³", "Neighbours: W has 6 O at 1.99 to 2.11 Å and 1 W at 2.48 Å [WO₆ octahedron, angles 83 to 104°]. O1 has 3 W (1 at 1.99, 1 at 2.01 and 1 at 2.02 Å). O2 has 3 W (1 at 2.01, 1 at 2.10 and 1 at 2.11 Å).", "Formation energy: −2.124 eV per atom, from bcc W (space group Im-3m) and O₂ molecules.", "Magnetism: undecided, since the lowest states are too close to rank with confidence. The results here are for one of them, which is antiferromagnetic, with no net moment. Spins are opposed in all of the W–W pairs at 2.48 Å and in all at 3.15 Å. The spins form alternating (001) layers, 2.5 Å apart. The pairs that O bridges at over 140° are W–O–W at 3.83 Å (146°), all opposed. The moments within atomic spheres, whose radii are about 0.4 of each atom's shortest bond and so grow with it, are W ±0.23 μB.", "This is the lowest state found from 14 collinear starts. On the structure relaxed from parallel spins, rougher runs with fewer k-points give the states these energies in meV per W, by the share of W–W pairs that are opposed: this order (all at 2.46 Å, half at 3.73 Å, none at 3.78 Å and all at 3.83 Å), −1.4; no moments, 0. With each relaxed and with the full k-points, this state lies 3.9 meV per W below the state without moments.", "Band gap (LAK): none, as the valence and conduction bands overlap, by at least 0.51 eV. The density of states at the Fermi level, averaged over about 0.1 eV, is 0.11 per eV per atom."]}, "run_times": {"this_calculation": ["The learned potential PET-MAD, first guess at the structure, which DFT may not use (12 atoms): 10 s on 4 vCPUs (Intel Xeon).", "VASP, LAK single point, 7 runs (12 atoms, light settings): from 1.9 min (96 k-points) to 31 min (96 k-points, spin-polarised) on 4 vCPUs (AMD EPYC), summing to 81 min.", "VASP, LAK single point, 13 runs: from 2.1 min (12 atoms, 336 k-points) to 48 min (24 atoms, 48 k-points, spin-polarised, light settings) on 16 vCPUs, summing to 4.3 h.", "VASP, LAK single point (24 atoms, 168 k-points, spin-polarised): 43 min on 32 vCPUs (AMD EPYC).", "The learned potential PET-OMat, finite-difference Hessian to precondition DFT's relaxation, 5 runs: from 7 s to 13 s (both of those: 12 atoms) on 4 vCPUs, summing to 51 s.", "VASP, LAK relaxation, 2 runs (12 atoms): 6.0 min (144 k-points, 6 steps) and 15 min (150 k-points, spin-polarised, 4 steps) on 16 vCPUs (AMD EPYC).", "VASP, LAK relaxation, 2 runs (spin-polarised): 15 min (12 atoms, 336 k-points, 3 steps) and 42 min (24 atoms, 75 k-points, 5 steps) on 32 vCPUs.", "VASP, LAK relaxation, with its SCF unconverged, 2 runs (24 atoms, 90 k-points, spin-polarised): 70 to 76 min each on 32 vCPUs (AMD EPYC).", "VASP, check of an input that wasn't run, unfinished: 2 s on 32 vCPUs (AMD EPYC).", "VASP, LAK single point with band energies (12 atoms, 336 k-points, bands at 1,073 k-points, spin-polarised): 78 min on 16 vCPUs (AMD EPYC).", "Together these used 232 vCPU-hours."]}}